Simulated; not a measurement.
{"formula": "SrNiGa4", "space_group": "Cmcm", "property": "electric field gradients and quadrupole couplings", "method": {"name": "r²SCAN", "program": "our DFT code", "known_error": "In our tests on 74 crystals, 83 quadrupole couplings of various elements lay typically 10% from the measured ones, and within 25% four times in five, though small ones can be far off."}, "notes": ["The gradients are for atoms at rest. Vzz is the tensor's principal value of largest size. A coupling is the size of eQVzz/h, for the isotope's tabulated quadrupole moment Q (Stone, IAEA, INDC(NDS)-0833, 2021). A site's number counts its element's sites in the structure's order.", "The gradient at Ni is less sure than the known error says. In our repeats of gradients over 0.3 × 10²¹ V/m² that passed our other checks, our DFT code's and VASP's sizes differed by over a quarter at 17 of 48 sites of Ni and 12 of 44 of Ir, against 4% of all others."], "caution": "Some of these results are doubtful; see the notes after them.", "values": {"sites": {"Sr": {"Vzz_1e21_V_per_m2": 3.39, "asymmetry": 0.53, "isotope": "87Sr", "quadrupole_coupling_size_MHz": 25.0, "highest_NQR_line_MHz": 4.07}, "Ni": {"Vzz_1e21_V_per_m2": -1.33, "asymmetry": 0.36, "isotope": "61Ni", "quadrupole_coupling_size_MHz": 5.21, "highest_NQR_line_MHz": 2.66}, "Ga1": {"Vzz_1e21_V_per_m2": -3.47, "asymmetry": 0.98, "isotope": "69Ga", "quadrupole_coupling_size_MHz": 14.4, "highest_NQR_line_MHz": 8.24}, "Ga2": {"Vzz_1e21_V_per_m2": -9.74, "asymmetry": 0.25, "Vzz_axis": "along b (towards a neighbouring Ni)", "isotope": "69Ga", "quadrupole_coupling_size_MHz": 40.3, "highest_NQR_line_MHz": 20.4}, "Ga3": {"Vzz_1e21_V_per_m2": 7.52, "asymmetry": 0.63, "Vzz_axis": "along b", "isotope": "69Ga", "quadrupole_coupling_size_MHz": 31.1, "highest_NQR_line_MHz": 16.5}}}, "structure": {"cell": {"a": 4.163, "b": 16.002, "c": 6.632}, "sites": [["Sr", "4c", 0, 0.3825, 0.25], ["Ni", "4c", 0, 0.7229, 0.25], ["Ga", "4a", 0, 0, 0], ["Ga", "4c", 0, 0.5767, 0.25], ["Ga", "8f", 0, 0.1926, 0.0553]], "relaxed_in": "r²SCAN", "starting_structure": "a calculated one from the Alexandria database"}, "ground_state": {"method": "r²SCAN", "program": "our DFT code", "energy_above_hull_meV_per_atom": 99, "magnetic_order": "none"}, "notes_on_the_results": {"notes": ["By Löwdin's projections, Ga1's p orbital along the axis of Vzz holds 0.69 electrons, and the two across it 0.60 each on average; Ga2's p orbital along the axis of Vzz holds 0.76 electrons, and the two across it 0.58 each on average; Ga3's p orbital along the axis of Vzz holds 0.63 electrons, and the two across it 0.77 each on average. These counts move charge from anions to cations, so they compare only between sites with like neighbours, and to about 0.03 electron. In our tests an imbalance of under 0.2 electron followed the gradient poorly.", "At Sr and Ni, a coarser mesh of k-points may change the gradient by up to a quarter, or by 0.04 × 10²¹ V/m² where it is small.", "Where the asymmetry is near 1, Vzz's sign and axis say little."]}, "run_times": {"this_property": ["Our DFT code, r²SCAN single point with electric field gradients (12 atoms, 800 k-points): 20 s on 16 vCPUs (AMD EPYC).", "Our DFT code, r²SCAN single point with electric field gradients (12 atoms, 384 k-points): 39 s on 4 vCPUs (AMD EPYC).", "Our DFT code, r²SCAN single point (12 atoms, 384 k-points): 50 s on 4 vCPUs (AMD EPYC).", "Together these used 11 vCPU-minutes."]}}